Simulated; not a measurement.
{"subject": "2H-WSe₂ with Cr on 4.17% of the W sites (6.7×10²⁰ cm⁻³)", "series": ["Dopants on 4.17% of the W sites of 2H-WSe₂ (6.7×10²⁰ cm⁻³)", "Cr on W in 2H-WSe₂"], "host": {"name": "2H-WSe₂", "space_group": "P6_3/mmc", "conventional_vectors_ang": {"a": [3.3, 0.0, 0.0], "b": [-1.65, 2.858, 0.0], "c": [0.0, 0.0, 13.151]}, "about": "Its lattice was relaxed beforehand in our DFT code, with r²SCAN+rVV10. It's the bulk layered crystal, and not a monolayer. Where the cell has several layers, only one holds a dopant.", "conduction_edge_at": "0.54 of the way from Γ to K", "valence_edge_at": "Γ"}, "cell": {"about": "One neutral dopant in a periodic cell with the undoped lattice, so the dopants form an ordered array, all of them substitutional, with no pairs, clusters or compensating defects. It doesn't show whether so much can be dissolved, or how much of it would be active in a real sample. In particular, one neutral dopant can't form a negative DX centre by taking another's electron.", "formula": "W23Se48Cr", "nearest_dopants_apart_ang": 11.4, "vectors_ang": [[-9.9, -5.716, 0.0], [-9.9, 5.716, 0.0], [0.0, 0.0, -13.151]]}, "structure": {"method": "r²SCAN+rVV10 in VASP 6.6.1 (our patched build), on a k-mesh of 3×3×3, through Γ, with our own optimiser. PBEsol first relaxed 6 starts with no symmetry in a cell of 72 atoms: the dopant on its site, with its neighbours moved out or in, with a bond broken in either of two ways, and shaken. r²SCAN+rVV10 then relaxed the lowest few there, each with the symmetry that it nearly had, and the best once more with no symmetry and a bond stretched. A form with less symmetry is taken only if it's lower by about 0.03 eV. In r²SCAN+rVV10, a dopant whose valence differs from the replaced atom's began with a moment, and unless one is given lost it, or was lower without it. A hybrid's own relaxation, which wasn't run, might trap a carrier that this leaves free. Cr was also relaxed from a moment, since it can have one that the host's opposite moments cancel. The majority spin is then the dopant's.", "site": "W site, beside 6 Se", "point_group": "-6m2", "keeps_the_site's_symmetry": true, "dopant's_move_ang": 0.0, "bonds_ang": ["Se 2.465", "Se 2.465", "Se 2.465", "Se 2.465", "Se 2.465", "Se 2.465"], "moment_bohr_magnetons": "0.1 or less in the whole cell", "the_replaced_atom's_bonds_ang": ["Se 2.533", "Se 2.533", "Se 2.533", "Se 2.533", "Se 2.533", "Se 2.533"], "atoms_near_the_dopant_ang": ["Cr 0.000 0.000 0.000", "Se -1.610 -0.929 1.619", "Se -1.610 -0.929 -1.619", "Se 0.000 1.859 1.619", "Se 0.000 1.859 -1.619", "Se 1.610 -0.929 1.619", "Se 1.610 -0.929 -1.619", "W -3.314 0.000 0.000", "W 1.657 -2.870 0.000", "W -1.657 -2.870 0.000", "W 1.657 2.870 0.000", "W -1.657 2.870 0.000", "W 3.314 0.000 0.000", "Se 0.000 -3.808 1.669", "Se 0.000 -3.808 -1.668", "Se 3.298 1.904 1.669", "Se 3.298 1.904 -1.668", "Se -3.298 1.904 1.669", "Se -3.298 1.904 -1.668"]}, "lattice_strain": {"method": "r²SCAN+rVV10 in VASP 6.6.1 (our patched build): the doped cell's stress, less the undoped cell's and corrected for the plane waves' cutoff and the forces left on its atoms, over the host's stiffness. This is the strain that would free the cell, to first order, averaged over the dopant's orientations. It includes the free carriers' own effect. The bands below are at the undoped lattice, and the gap's further change is the undoped host's under this strain, in r²SCAN+rVV10.", "known_error": "Against measured lattices, for 17 dopants in Si, Ge, diamond, GaAs, GaSb and two oxides, the median error in the strain over the dopants' density was 0.25 Å³, or 9%, with every sign right, which passed our check. In those oxides, Nb's in SrTiO₃ was 1% too large, and Sn's in In₂O₃ 37% too small. It has no layered host.", "mean_linear_strain_percent": -0.056, "by_axis_percent": {"across c": -0.021, "along c": -0.124}, "linear_strain_over_the_dopants'_density_ang3": -0.83, "gap's_further_change_eV": -0.006}, "bands": {"method": "Each method is a self-consistent run in VASP 6.6.1 (our patched build) on the structure above, with a Gaussian smearing of 0.08 eV and no spin–orbit coupling. Our own script unfolds its orbitals by projecting them on the host's Bloch states. A doped cell's band edge is where most of the weight of the host's edge state has gone, so the dopant's own states may lie in the gap beyond it. Where the dopant splits degenerate states, an edge or valley is the mean of those that fold onto one k-point of the cell. Changes are from the same cell with no dopant, and an edge's own shift is against the mean potential at the cores of the host's atoms beyond the dopant's neighbours. A share on an atom is that of the weight within all the atoms' spheres. Carriers count as free where over half of their orbital (or 35%, if that gives a whole number of them) lies on the host's few states nearest the edge, or nearly all on its nearest dozen, and the edge itself holds some. Two filled orbitals that share one such state evenly count as one. The plane waves reach 430 eV, with the PAW files Cr_sv_GW, Se_GW and W_sv. The structure and its strain were calculated with Cr_pv. Levels are from the doped cell's valence edge, and their ranges are over the k-points that were run. The dopant's own are the states with over a quarter of their weight on it, within the energies that were looked at.", "known_error": "For 11 isovalent dopants in tetrahedral hosts and In₂O₃, HSE06's change of gap, with the lattice free, always had the measured sign, and a median error of 0.02 eV, or 18% (15 to 34% in the meta-GGAs). It missed our check on the differences between one host's dopants. In our tests on F in ZnO and Al in Si, a cutoff of 620 eV with finer grids moved the meta-GGAs' change of gap, Fermi level and mass by at most 1%. For Al in 54 atoms of Si, a finer k-mesh moved HSE06's by 3%, 1% and under 1%. The array's shape matters. For 147 dopants in two shapes of cell, scaled to one concentration, r²SCAN's change of gap differed by a median of 0.012 eV (28% of it), and for one in ten by over 0.04 eV, or more than its own size. ", "r²SCAN, a meta-GGA": {"k_mesh": "3×3×3, through Γ", "spin": "It was started with a moment, and the array's moments are all parallel. An edge's level is the two spins' mean.", "outcome": "It gives no free carriers.", "moment_bohr_magnetons": {"cell": 0.0, "in_the_dopant's_sphere": 1.53, "in_its_neighbours'": -0.35}, "undoped_gap_eV": 1.136, "gap_change_eV": 0.023, "conduction_edge": {"shift_eV": -0.004, "weight_kept_percent": 83, "on_the_dopant_percent": 4.2, "split_in_the_majority_spin_between": [{"shift_eV": -0.267, "weight_percent": 22}, {"shift_eV": 0.043, "weight_percent": 50}, {"shift_eV": 0.136, "weight_percent": 10}, {"shift_eV": 0.326, "weight_percent": 12}], "minority_spin_over_majority_eV": 0.053}, "valence_edge": {"shift_eV": -0.027, "weight_kept_percent": 85, "on_the_dopant_percent": 5.4, "split_in_the_majority_spin_between": [{"shift_eV": -0.095, "weight_percent": 85}, {"shift_eV": 0.688, "weight_percent": 13}], "minority_spin_over_majority_eV": 0.135}, "gap_between_the_cell's_filled_and_empty_bands_at_the_k_points_run_eV": 0.647, "next_valleys": [{"band": "conduction", "at": "0.25 of the way from K to H", "from_the_edge_when_undoped_eV": 0.255, "change_eV": -0.021}, {"band": "valence", "at": "K", "from_the_edge_when_undoped_eV": 0.224, "change_eV": -0.019}], "impurity_bands_in_the_gap": [{"spin": "majority", "mean_eV": 0.93, "range_eV": [0.72, 1.02], "filled_percent": 0, "on_the_dopant_percent": 29, "on_its_neighbours_percent": 13, "can_hold_electrons": 3}], "dopant's_own_levels": [{"shell": "d", "lies": "in the gap", "spin": "majority", "mean_eV": 0.95, "range_eV": [0.84, 1.02], "filled_percent": 0, "on_the_dopant_percent": 30}, {"shell": "d", "lies": "in the conduction band", "spin": "majority", "mean_eV": 1.61, "range_eV": [1.5, 1.72], "filled_percent": 0, "on_the_dopant_percent": 44}, {"shell": "d", "lies": "in the conduction band", "spin": "minority", "mean_eV": 2.11, "range_eV": [1.94, 2.27], "filled_percent": 0, "on_the_dopant_percent": 36}], "energies_looked_at_eV": [-1.1, 2.3], "notes": ["The cell's own gap is narrower than that between these edges, since other states lie between them."]}, "TASK, a meta-GGA made for band gaps": {"k_mesh": "3×3×3, through Γ", "spin": "It was started with a moment, and the array's moments are all parallel. An edge's level is the two spins' mean.", "outcome": "It gives no free carriers.", "moment_bohr_magnetons": {"cell": 0.0, "in_the_dopant's_sphere": 2.19, "in_its_neighbours'": -0.59}, "undoped_gap_eV": 1.395, "gap_change_eV": 0.098, "conduction_edge": {"shift_eV": 0.066, "weight_kept_percent": 78, "on_the_dopant_percent": 0.5, "split_in_the_majority_spin_between": [{"shift_eV": -0.42, "weight_percent": 15}, {"shift_eV": 0.064, "weight_percent": 65}, {"shift_eV": 0.287, "weight_percent": 16}], "minority_spin_over_majority_eV": -0.069}, "valence_edge": {"shift_eV": -0.031, "weight_kept_percent": 84, "on_the_dopant_percent": 3.9, "split_in_the_majority_spin_between": [{"shift_eV": -0.102, "weight_percent": 84}, {"shift_eV": 0.83, "weight_percent": 13}], "minority_spin_over_majority_eV": 0.141}, "gap_between_the_cell's_filled_and_empty_bands_at_the_k_points_run_eV": 0.791, "next_valleys": [{"band": "conduction", "at": "0.25 of the way from K to H", "from_the_edge_when_undoped_eV": 0.097, "change_eV": null}, {"band": "valence", "at": "K", "from_the_edge_when_undoped_eV": 0.222, "change_eV": -0.017}], "impurity_bands_in_the_gap": [{"spin": "majority", "mean_eV": 1.02, "range_eV": [0.86, 1.12], "filled_percent": 0, "on_the_dopant_percent": 22, "on_its_neighbours_percent": 14, "can_hold_electrons": 3}], "dopant's_own_levels": [{"shell": "d", "lies": "in the conduction band", "spin": "majority", "mean_eV": 1.51, "range_eV": [1.41, 1.59], "filled_percent": 0, "on_the_dopant_percent": 49}], "energies_looked_at_eV": [-1.0, 2.6], "notes": ["The cell's own gap is narrower than that between these edges, since other states lie between them."]}, "LAK, a meta-GGA made for gaps and bonding": {"k_mesh": "3×3×3, through Γ", "spin": "It was started with a moment, and the array's moments are all parallel. An edge's level is the two spins' mean.", "outcome": "It gives no free carriers.", "moment_bohr_magnetons": {"cell": 0.0, "in_the_dopant's_sphere": 1.82, "in_its_neighbours'": -0.41}, "undoped_gap_eV": 1.201, "gap_change_eV": 0.07, "conduction_edge": {"shift_eV": 0.022, "weight_kept_percent": 89, "on_the_dopant_percent": 3.1, "split_in_the_majority_spin_between": [{"shift_eV": -0.272, "weight_percent": 22}, {"shift_eV": 0.051, "weight_percent": 50}, {"shift_eV": 0.148, "weight_percent": 10}, {"shift_eV": 0.343, "weight_percent": 13}], "minority_spin_over_majority_eV": -0.016}, "valence_edge": {"shift_eV": -0.048, "weight_kept_percent": 82, "on_the_dopant_percent": 4.1, "split_in_the_majority_spin_between": [{"shift_eV": -0.109, "weight_percent": 82}, {"shift_eV": 0.784, "weight_percent": 15}], "minority_spin_over_majority_eV": 0.123}, "gap_between_the_cell's_filled_and_empty_bands_at_the_k_points_run_eV": 0.771, "next_valleys": [{"band": "conduction", "at": "0.25 of the way from K to H", "from_the_edge_when_undoped_eV": 0.263, "change_eV": -0.026}, {"band": "valence", "at": "K", "from_the_edge_when_undoped_eV": 0.222, "change_eV": -0.029}], "impurity_bands_in_the_gap": [{"spin": "majority", "mean_eV": 1.02, "range_eV": [0.83, 1.09], "filled_percent": 0, "on_the_dopant_percent": 24, "on_its_neighbours_percent": 13, "can_hold_electrons": 3}], "dopant's_own_levels": [{"shell": "d", "lies": "in the gap", "spin": "majority", "mean_eV": 1.07, "range_eV": [1.04, 1.09], "filled_percent": 0, "on_the_dopant_percent": 28}, {"shell": "d", "lies": "in the conduction band", "spin": "majority", "mean_eV": 1.69, "range_eV": [1.58, 1.79], "filled_percent": 0, "on_the_dopant_percent": 46}], "energies_looked_at_eV": [-1.0, 2.4], "notes": ["The cell's own gap is narrower than that between these edges, since other states lie between them."]}, "no_result": {"HSE06": "It wasn't run in this cell."}, "agreement": "The methods agree on the number of free carriers. At the undoped lattice the gap widens in r²SCAN, TASK and LAK."}, "run_times": ["PBEsol relaxation of a doped cell in VASP, 6 runs (72 atoms): 294 to 891 s each on 16 vCPUs (AMD EPYC).", "r²SCAN+rVV10 relaxation of a doped cell in VASP, 3 runs (72 atoms): 1,446 to 5,063 s each on 32 vCPUs (AMD EPYC, Intel Xeon).", "r²SCAN bands of the doped cell in VASP (72 atoms): 2,200 s on 32 vCPUs (AMD EPYC).", "r²SCAN bands of the undoped cell in VASP (72 atoms): 849 s on 32 vCPUs (AMD EPYC).", "TASK bands of the doped cell in VASP (72 atoms): 1,847 s on 32 vCPUs (Intel Xeon).", "TASK bands of the undoped cell in VASP (72 atoms): 707 s on 32 vCPUs (Intel Xeon).", "LAK bands of the doped cell in VASP (72 atoms): 2,519 s on 32 vCPUs (AMD EPYC).", "LAK bands of the undoped cell in VASP (72 atoms): 749 s on 32 vCPUs (Intel Xeon).", "r²SCAN+rVV10 stress of the doped cell in VASP (72 atoms): 3,469 s on 32 vCPUs (AMD EPYC).", "r²SCAN+rVV10 stress of the undoped cell in VASP (72 atoms): 529 s on 32 vCPUs (Intel Xeon)."]}